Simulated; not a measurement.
{"formula": "V2Pd6Pt", "space_group": "C2/m", "property": "altermagnetism and spin splitting", "method": {"name": "r²SCAN", "program": "dft", "known_error": "Its classing of a given order agreed with a second analysis for all 137 antiferromagnets in our tests, so it is as sure as the calculated order and structure."}, "notes": ["The values leave out spin–orbit coupling.", "The remaining notes are on the crystal's structure and ground state.", "r²SCAN can give a metal moments that are too large, or that the real one lacks, and can choose the wrong order."], "values": {"is_altermagnet": false, "largest_spin_moment_within_a_sphere_μB": 1.6}, "structure": {"cell": {"a": 11.748, "b": 3.818, "c": 6.183, "beta": 108.33}, "sites": [["V", "4i", 0.4426, 0, 0.6725], ["Pd", "4i", 0.1051, 0, 0.6625], ["Pd", "4i", 0.2187, 0, 0.3375], ["Pd", "4i", 0.3345, 0, -0.0006], ["Pt", "2a", 0, 0, 0]], "relaxed_in": "r²SCAN", "starting_structure": "a calculated one from the Alexandria database"}, "ground_state": {"method": "r²SCAN", "program": "dft", "energy_above_hull_meV_per_atom": 26, "magnetic_order": "antiferromagnetic"}, "notes_on_the_results": {"notes": ["In the calculated order, spins are parallel out to 2.86 Å, and opposed in all of the V–V pairs at 3.82 Å and in all at 3.85 Å. The real crystal's pattern can be another.", "It isn't an altermagnet, since a translation takes one spin's atoms to the other's, which makes the two spins' bands the same at every k-point. None of the orders that were searched is one."]}}